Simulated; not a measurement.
{"formula": "Cu2Au3Ga2", "space_group": "C2/m", "property": "optical response and colour of a metal", "method": {"name": "r²SCAN", "program": "dft", "known_error": "In our tests on 21 metals, its reflectance near 633 nm missed the measured one by 4 percentage points in the median, but by 19 to 28 in copper, TiN and AuAl₂, and in an earlier test by 38 in VN."}, "notes": ["The spectrum is that of independent particles, without local fields or spin–orbit coupling. The free electrons' damping isn't calculated, but taken as 0.1 eV. The transitions between bands are smeared by 0.1 eV, and their lifetimes, which would smooth peaks and dips, are left out.", "A reflectance is a flat surface's at normal incidence, and the colour is that of its mirror reflection in daylight. They and ε are means over polarisations. The film is free-standing and has that mean ε, and the sunlight is AM1.5G. The sphere is far smaller than the wavelength, and a value for a range is a mean over photon energy.", "r²SCAN puts the filled d bands of Cu and Au too high, so any transitions from them begin too low, in a true metal by some tenths of an eV.", "The lowest plasmon is taken as the first energy at which ε₁ rises through zero with an ε₂ under 2, or under 5 if that zero is sharp. The strongest peak of energy loss can lie far higher. Over 8 eV ε₁ often grazes zero, so the plasmon can be many eV wide, and another zero could have counted. Its energy hasn't been tested against measurement."], "values": {"unscreened_plasma_energy_of_free_electrons_eV": 6.83, "least_unscreened_plasma_energy_over_polarisations_eV": 6.52, "polarisation_of_plasmon_and_onset": "in the direction in which the crystal conducts best", "lowest_plasmon_eV": 11.8, "interband_onset_eV": null, "reflectance_percent": {"450 nm": 60, "550 nm": 73, "633 nm": 77, "650 nm": 77}, "permittivity_at_633_nm": {"ε1": -19, "ε2": 17}, "interband_ε2": {"0.5 eV": 85, "0.75 eV": 61, "1 eV": 49, "1.25 eV": 36, "1.5 eV": 26, "2 eV": 15, "3 eV": 9.2, "5 eV": 5.8}, "plasmonic_quality_−ε1/ε2_at_633_nm": 1.2, "colour_CIELAB": {"L*": 88, "a*": 0, "b*": 10, "C*": 10}, "sunlight_absorbed_by_an_opaque_piece_percent": 25, "daylight_through_a_10_nm_film_percent": 26, "width_of_hyperbolic_range_eV": 0.0, "absorption_of_a_small_sphere_in_water_um2_per_um3": {"400 to 700 nm": 18, "700 to 1350 nm": 2.6}, "mean_interband_ε2_from_800_to_2500_nm": 49}, "structure": {"cell": {"a": 11.216, "b": 3.205, "c": 6.355, "beta": 108.37}, "sites": [["Cu", "4i", 0.4264, 0, 0.2863], ["Au", "2a", 0, 0, 0], ["Au", "4i", 0.2756, 0, 0.8233], ["Ga", "4i", 0.1156, 0, 0.4275]], "relaxed_in": "r²SCAN", "starting_structure": "a calculated one from the Alexandria database"}, "ground_state": {"method": "r²SCAN", "program": "dft", "energy_above_hull_meV_per_atom": 63, "magnetic_order": "none"}, "notes_on_the_results": {"notes": ["The free electrons' plasma energy is 6.83 eV (7.3 at 22° from c, 6.6 along b and 6.5 at 40° from a). The plasmon is given for light polarised in the direction in which the crystal conducts best. With the transitions between bands, the lowest plasmon lies at 11.80 eV, where that polarisation's ε₁ rises through zero and ε₂, with the free electrons' part, is 1.7.", "For light polarised in the direction in which the crystal conducts best, the ε₂ of the transitions between bands is already over 1 at 0.3 eV, the lowest energy that is looked at, so no onset is given. A clear window, in which it stays under 1 just above the plasmon, is looked for only where the plasmon lies under 5 eV.", "At 633 nm, depending on the polarisation, the reflectance runs from 76 to 79%, a contrast of 3 points.", "The absorption of a small sphere of it in water has no strong, clear peak between 0.5 and 5 eV, but rises to 88 μm² per μm³ by 5 eV. The sphere's plasmon needs ε₁ near −3.5 and a small ε₂."]}, "run_times": {"this_property": ["r²SCAN single point with independent-particle optics (7 atoms, 540 k-points, 270-point k-mesh for the optics, 96 bands, k·p interpolation between the k-points): 85 s on 4 vCPUs (AMD EPYC)."]}}